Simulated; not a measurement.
{"formula": "La3NiAlS7", "space_group": "P6_3", "property": "vacancy", "of": {"defect": "La vacancy", "charge": 0}, "method": {"name": "r²SCAN supercell, relaxed in a fixed cell", "program": "dft", "known_error": "In 25 pure metals the vacancy's energy was 0.3 eV from the measured one on average and up to 1.1 eV off, and five vacancies other than O's in compounds with a gap were 0.2 to 1.1 eV too low; no alloy or metallic compound was checked, and of magnetic compounds only two oxides, whose O vacancies were 0.3 and 0.9 eV too high."}, "notes": ["Only the neutral defect was calculated, though in a crystal with a gap a charged one may cost less.", "The remaining notes are on the crystal's structure and ground state.", "r²SCAN can choose the wrong magnetic order, or give one to a crystal that really has none."], "caution": "The crystal's structure or ground state is in some doubt; see the notes after the results.", "structure": {"cell": {"a": 10.134, "c": 6.13}, "sites": [["La", "6c", 0.1439, 0.3736, 0], ["Ni", "2a", 0, 0, 0.3053], ["Al", "2b", "1/3", "2/3", 0.4229], ["S", "2b", "1/3", "2/3", 0.7846], ["S", "6c", 0.0875, 0.2227, 0.5644], ["S", "6c", 0.0999, 0.579, 0.2793]], "relaxed_in": "r²SCAN", "starting_structure": "a calculated one from the Materials Project"}, "values": {"formation_energy_with_its_atom_put_in_its_element_eV": null, "element_as": null, "change_of_net_moment_muB": null}, "ground_state": {"method": "r²SCAN", "program": "dft", "energy_above_hull_meV_per_atom": 0, "magnetic_order": "antiferromagnetic"}, "notes_on_the_results": {"notes": ["Its energy isn't settled. With the atom put back, the supercell doesn't return to the crystal's state, but stays 1.06 eV above it. It changes the moments of atoms over 5.0 Å away by up to 0.7 μB, so the supercell has left the crystal's magnetic state. In a supercell of 72 atoms that repeats every 11.8 Å, the calculation gave 9.05 eV for the vacancy, against double hcp La (space group P6_3/mmc). Relaxed again without the vacancy, the supercell stays 1.06 eV above the undistorted crystal, so the vacancy is set against the undistorted one, with only 0.05 eV taken off for that. The cell's net moment changed by 1.00 μB. A lone vacancy's energy in this crystal may be very different, so nothing here counts as a value. A learned potential (PET-OMat) gave DFT its first guess. Eight further starting structures for DFT had a new bond between two of the vacancy's anions, or one anion moved into the empty site. One of the first kind gave the lowest form.", "The remaining notes are on the crystal's structure and ground state.", "Without a U, the gap in r²SCAN of a compound with moments on an open d shell can be several times too narrow."]}, "run_times": {"this_property": ["The learned potential PET-OMat, relaxations of a supercell with a vacancy (71 atoms, 1 defect position): 42 s on 16 vCPUs (AMD EPYC).", "r²SCAN relaxation in a fixed cell, 12 runs (4 k-points, spin-polarised): from 90 s (72 atoms, 6 steps) to 3.9 min (71 atoms, 19 steps) on 16 vCPUs (AMD EPYC), summing to 26 min.", "r²SCAN single point, 6 runs (spin-polarised): from 29 s (24 atoms, 81 k-points) to 3.6 min (72 atoms, 3×3×3 k-mesh) on 16 vCPUs (AMD EPYC), summing to 14 min.", "r²SCAN single point (24 atoms, 12 k-points, spin-polarised): 28 s on 4 vCPUs (AMD EPYC).", "Together these used 11 vCPU-hours.", "Its runs, timed or not, include those on the perfect crystal, but not any shared ones behind its element's energy."]}}